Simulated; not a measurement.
{"formula": "Sc6ZnP2", "space_group": "P-62m", "property": "electric field gradients and quadrupole couplings", "method": {"name": "r²SCAN", "program": "dft", "known_error": "In our tests on 74 crystals, none a known magnet or with a U, 83 quadrupole couplings lay typically 10% from the measured ones, but small ones can be far off, and in four salts with nearly degenerate d orbitals Fe's Mössbauer splittings were mostly 1.6 to 3 times too large."}, "notes": ["The gradients are for atoms at rest. Vzz is the tensor's principal value of largest size. A coupling is the size of eQVzz/h, for the isotope's tabulated quadrupole moment Q (Stone, IAEA, INDC(NDS)-0833, 2021). A site's number counts its element's sites in the structure's order.", "The gradients are those of the magnetic state, whose order, uneven filling of the orbitals or slight distortion can give a site a gradient or an asymmetry that the structure's symmetry forbids. Where it makes a site's atoms differ, the largest is given. An NQR line leaves out the hyperfine field of that order, which would split it.", "The remaining notes are on the crystal's structure and ground state.", "r²SCAN can give a metal moments that are too large, or that the real one lacks, and can choose the wrong order."], "caution": "Some of these results are doubtful; see the notes after them.", "structure": {"cell": {"a": 7.203, "c": 3.935}, "sites": [["Sc", "3f", 0.4161, 0, 0], ["Sc", "3g", 0.7431, 0, 0.5], ["Zn", "1a", 0, 0, 0], ["P", "2d", "1/3", "2/3", 0.5]], "relaxed_in": "r²SCAN", "starting_structure": "a calculated one from the Alexandria database"}, "values": {"sites": {"Sc1": {"Vzz_1e21_V_per_m2": -2.39, "asymmetry": 0.17, "Vzz_axis": "at right angles to c (towards a neighbouring Zn)", "isotope": "45Sc", "quadrupole_coupling_size_MHz": 12.7, "highest_NQR_line_MHz": 2.72}, "Sc2": {"Vzz_1e21_V_per_m2": -1.38, "asymmetry": 0.84, "Vzz_axis": "at right angles to c", "isotope": "45Sc", "quadrupole_coupling_size_MHz": 7.35, "highest_NQR_line_MHz": 1.46}, "Zn": {"Vzz_1e21_V_per_m2": -1.0, "asymmetry": 0.0, "isotope": "67Zn", "quadrupole_coupling_size_MHz": 2.95, "highest_NQR_line_MHz": 0.884}, "P": {"Vzz_1e21_V_per_m2": 0.88, "asymmetry": 0.0}}}, "ground_state": {"method": "r²SCAN", "program": "dft", "energy_above_hull_meV_per_atom": 70, "magnetic_order": "ferromagnetic"}, "notes_on_the_results": {"notes": ["At Zn and P, a coarser mesh of k-points may change the gradient by up to a quarter, or by 0.04 × 10²¹ V/m² where it is small.", "Where the asymmetry is near 1, Vzz's sign and axis say little."]}, "run_times": {"this_property": ["r²SCAN single point with electric field gradients, 2 runs (9 atoms, spin-polarised): 62 s (3,024 k-points) and 84 s (1,296 k-points) on 16 vCPUs."]}}